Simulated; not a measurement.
{"material": "amorphous Be₀.₈Al₀.₂O₁.₁ on InGaAs₂", "family": "amorphous insulators on silicon, germanium and other cubic channels", "design": {"channel": "InGaAs2", "host": "Be", "guest": "Al", "share": 0.2, "nitrogen": 0}, "what": "one cell of amorphous Be₀.₈Al₀.₂O₁.₁", "formula": "Al14Be56O77", "method": "Quenched from the melt with the learned potential PET-MAD, which also gave the vibrations, and relaxed with its cell in r²SCAN (our DFT code). The gap with vibrations is from one snapshot, so its difference from the gap at rest is noisy. A gap is at Γ. It passes over one filled level for every 20 anions, and up to as many empty ones that are spread over fewer than ten atoms. The optical permittivity is from r²SCAN in VASP.", "check_against_measurements": {"summary": "This method failed its check, against internal photoemission from one group on 12 channels and photoemission from seven groups on silicon. Between channels, a change in the insulator's conduction edge over the channel's valence edge was 0.68 eV off (root mean square), where 0.5 was allowed and predicting no change gives 0.70. A change of insulator was 0.69 eV off for electrons, against 0.64, and 0.87 for holes, against 0.92. Without silica, both were about twice as far off as predicting no change. Against internal photoemission, the conduction edges of insulators other than silica lay 0.5 eV too low on silicon, on average, and 0.5 eV too high on germanium. Barriers for holes were 0.7 eV too high on average, and Al₂O₃'s and HfO₂'s on silicon 0.9 to 2.3 eV too high. Nine of the alloy channels weren't compared, SiGe among them. The channel's gap, which the barrier for electrons subtracts, is unchecked, as are the density, the permittivity and the bonds.", "properties": {}}, "caveats": ["By our own rule, a cell is partly crystallised if its cations' strongest Bragg peak is over half a perfect crystal's. Glassy ones have 0.15 to 0.4 of it, and some lie between.", "The hybrid's gaps of these glasses can miss those of real films by about 2 eV either way. Silica's is 9.9 eV against a measured 8.9 (Afanas'ev and Stesmans, 2000)."], "quench_ps": 15.0, "partly_crystallised": false, "density_g_cm3": 2.47, "optical_permittivity_zz": 2.624, "gap_ev": {"r2scan": 5.059, "hse06": 6.194, "dielectric_dependent_pbe0": 8.258, "dielectric_dependent_pbe0_with_vibrations": 7.944}, "cations": {"Al": {"anions_around": 4.143, "median_bond_angstrom": 1.776}, "Be": {"anions_around": 3.464, "median_bond_angstrom": 1.596}}, "largest_force_left_ev_angstrom": 0.06, "structure_from_learned_potential": {"lattice_angstrom": [[11.232, 0.0, 0.0], [0.0, 11.232, 0.0], [0.0, 0.0, 11.232]], "sites_fractional": [["Be", 0.0568, 0.5312, 0.1539], ["Be", 0.2629, 0.9699, 0.5811], ["O", 0.1552, 0.5968, 0.4964], ["O", 0.6161, 0.9468, 0.6106], ["O", 0.5773, 0.5136, 0.9566], ["O", 0.0742, 0.8424, 0.126], ["O", 0.9413, 0.6939, 0.8788], ["O", 0.1753, 0.983, 0.6828], ["O", 0.5864, 0.902, 0.8276], ["Be", 0.0607, 0.1427, 0.32], ["Be", 0.9861, 0.2094, 0.8018], ["Al", 0.1158, 0.9222, 0.3741], ["O", 0.6734, 0.3251, 0.8638], ["Al", 0.9181, 0.3753, 0.9762], ["Be", 0.9148, 0.6295, 0.0003], ["Be", 0.2801, 0.8021, 0.7706], ["O", 0.2687, 0.4472, 0.3582], ["O", 0.2707, 0.1873, 0.7059], ["O", 0.3942, 0.0262, 0.5878], ["Be", 0.7366, 0.3159, 0.3136], ["O", 0.8087, 0.9072, 0.8949], ["O", 0.1154, 0.5413, 0.881], ["Be", 0.9885, 0.7763, 0.2189], ["O", 0.7669, 0.1827, 0.297], ["Be", 0.8816, 0.6071, 0.7784], ["Be", 0.843, 0.3677, 0.5324], ["O", 0.6777, 0.9501, 0.3154], ["O", 0.8175, 0.3212, 0.658], ["Al", 0.2288, 0.5324, 0.9863], ["Be", 0.3719, 0.7761, 0.0082], ["Al", 0.7067, 0.4002, 0.7321], ["O", 0.0185, 0.0381, 0.4244], ["O", 0.1651, 0.029, 0.2587], ["Be", 0.4537, 0.0839, 0.4688], ["Be", 0.9232, 0.8381, 0.8805], ["Be", 0.4827, 0.61, 0.9007], ["Be", 0.0804, 0.8817, 0.7244], ["Be", 0.9818, 0.3488, 0.2043], ["O", 0.9608, 0.8954, 0.6341], ["Al", 0.8124, 0.545, 0.1777], ["O", 0.3467, 0.5671, 0.8839], ["Be", 0.5572, 0.7918, 0.1101], ["Be", 0.8689, 0.7935, 0.6124], ["Be", 0.7936, 0.0382, 0.8831], ["O", 0.8718, 0.8237, 0.2771], ["Be", 0.6738, 0.0544, 0.5493], ["Be", 0.3823, 0.2359, 0.8362], ["Be", 0.5735, 0.3745, 0.9468], ["O", 0.4716, 0.8509, 0.46], ["Be", 0.5347, 0.2463, 0.1547], ["Be", 0.916, 0.4729, 0.3547], ["O", 0.8036, 0.0888, 0.5823], ["Be", 0.5647, 0.0442, 0.8557], ["O", 0.7012, 0.7408, 0.424], ["Be", 0.69, 0.8421, 0.9404], ["Be", 0.2852, 0.3184, 0.6684], ["Be", 0.1753, 0.7488, 0.1222], ["Be", 0.0776, 0.654, 0.8047], ["O", 0.0484, 0.4528, 0.2886], ["O", 0.4456, 0.5239, 0.191], ["Be", 0.4811, 0.9056, 0.5876], ["O", 0.8466, 0.1523, 0.8204], ["O", 0.235, 0.8961, 0.4718], ["O", 0.4879, 0.6976, 0.0248], ["Be", 0.6614, 0.0271, 0.0786], ["O", 0.1963, 0.43, 0.6933], ["Be", 0.6834, 0.6817, 0.7821], ["O", 0.0219, 0.4114, 0.0836], ["Be", 0.7912, 0.9255, 0.235], ["Be", 0.1936, 0.152, 0.9566], ["O", 0.6719, 0.0902, 0.9369], ["O", 0.0071, 0.1591, 0.66], ["O", 0.1618, 0.2379, 0.3551], ["O", 0.5347, 0.6755, 0.7796], ["O", 0.4, 0.8086, 0.6752], ["Be", 0.7028, 0.6104, 0.4011], ["O", 0.0969, 0.1392, 0.8553], ["Be", 0.1506, 0.3752, 0.3464], ["O", 0.1659, 0.6115, 0.1097], ["Be", 0.6709, 0.8793, 0.7126], ["Be", 0.3434, 0.8225, 0.429], ["O", 0.1565, 0.0416, 0.0282], ["O", 0.8054, 0.0191, 0.131], ["O", 0.7556, 0.7707, 0.6951], ["Be", 0.3775, 0.742, 0.2352], ["O", 0.2766, 0.4125, 0.0701], ["Al", 0.6333, 0.1012, 0.3108], ["O", 0.5917, 0.4195, 0.6279], ["O", 0.5937, 0.5278, 0.4137], ["O", 0.9883, 0.2064, 0.2178], ["Be", 0.321, 0.489, 0.7664], ["O", 0.3591, 0.2609, 0.1989], ["O", 0.6582, 0.5703, 0.1684], ["O", 0.3056, 0.7905, 0.1251], ["O", 0.9115, 0.7064, 0.5142], ["O", 0.356, 0.8245, 0.8839], ["O", 0.1549, 0.7547, 0.7464], ["O", 0.5125, 0.775, 0.2381], ["O", 0.0845, 0.7707, 0.3347], ["Be", 0.7106, 0.5671, 0.9325], ["O", 0.4678, 0.1234, 0.8006], ["Be", 0.538, 0.5759, 0.0854], ["O", 0.9429, 0.4517, 0.4916], ["Be", 0.145, 0.118, 0.7185], ["O", 0.8434, 0.3975, 0.241], ["Be", 0.3819, 0.1054, 0.6982], ["Al", 0.3307, 0.4216, 0.2162], ["Be", 0.3588, 0.295, 0.0487], ["O", 0.5869, 0.1184, 0.4625], ["O", 0.4006, 0.3654, 0.7714], ["O", 0.8278, 0.5134, 0.0006], ["O", 0.8296, 0.2534, 0.0288], ["Al", 0.5725, 0.4814, 0.2679], ["O", 0.3593, 0.3559, 0.5536], ["O", 0.708, 0.7044, 0.9227], ["O", 0.3786, 0.5583, 0.6377], ["O", 0.8287, 0.5898, 0.3367], ["O", 0.311, 0.7142, 0.3524], ["Be", 0.8443, 0.1854, 0.677], ["O", 0.3046, 0.2205, 0.948], ["Be", 0.1355, 0.9664, 0.135], ["O", 0.3887, 0.0775, 0.357], ["Al", 0.2752, 0.4897, 0.5259], ["O", 0.5807, 0.115, 0.1624], ["Be", 0.4546, 0.4095, 0.6442], ["O", 0.5998, 0.3311, 0.2548], ["Al", 0.2806, 0.1541, 0.2883], ["Al", 0.8477, 0.1649, 0.1638], ["Al", 0.591, 0.8299, 0.3632], ["O", 0.9931, 0.5702, 0.7055], ["O", 0.5, 0.3057, 0.0333], ["O", 0.9869, 0.3494, 0.8368], ["Al", 0.0051, 0.5853, 0.5486], ["Be", 0.475, 0.8165, 0.8072], ["O", 0.9431, 0.6369, 0.1379], ["Be", 0.4407, 0.6724, 0.6763], ["Be", 0.842, 0.7341, 0.3863], ["Be", 0.1803, 0.6866, 0.39], ["O", 0.6307, 0.8893, 0.0594], ["Al", 0.9535, 0.0383, 0.5687], ["Be", 0.7448, 0.2161, 0.9166], ["O", 0.0333, 0.9089, 0.8572], ["Be", 0.6308, 0.4225, 0.4969], ["Be", 0.0777, 0.4491, 0.7791], ["Be", 0.0824, 0.0135, 0.9171], ["O", 0.7545, 0.5473, 0.7795], ["O", 0.738, 0.3584, 0.4476]]}, "structure_after_r2scan": {"lattice_angstrom": [[11.188, 0.042, 0.169], [0.042, 11.158, 0.228], [0.169, 0.228, 11.396]], "sites_fractional": [["Be", 0.0491, 0.5345, 0.1406], ["Be", 0.27, 0.9711, 0.588], ["O", 0.152, 0.5975, 0.4967], ["O", 0.6182, 0.9465, 0.6083], ["O", 0.5752, 0.5128, 0.959], ["O", 0.0757, 0.8483, 0.1355], ["O", 0.9414, 0.6905, 0.8709], ["O", 0.181, 0.9815, 0.6894], ["O", 0.5863, 0.9043, 0.827], ["Be", 0.056, 0.1483, 0.3217], ["Be", 0.9868, 0.2075, 0.803], ["Al", 0.1245, 0.9322, 0.3848], ["O", 0.6729, 0.3258, 0.8634], ["Al", 0.9205, 0.3737, 0.9731], ["Be", 0.9046, 0.6259, 0.9921], ["Be", 0.2799, 0.8056, 0.7746], ["O", 0.2635, 0.4472, 0.3588], ["O", 0.2687, 0.188, 0.6995], ["O", 0.3989, 0.031, 0.5919], ["Be", 0.738, 0.3089, 0.3125], ["O", 0.8089, 0.9051, 0.8936], ["O", 0.1187, 0.5341, 0.873], ["Be", 0.9972, 0.8022, 0.241], ["O", 0.7661, 0.1754, 0.293], ["Be", 0.8814, 0.6052, 0.7759], ["Be", 0.8433, 0.3625, 0.529], ["O", 0.672, 0.9485, 0.3152], ["O", 0.8194, 0.3219, 0.6571], ["Al", 0.2256, 0.5307, 0.9807], ["Be", 0.3717, 0.7791, 0.0108], ["Al", 0.7087, 0.4024, 0.7306], ["O", 0.0204, 0.0443, 0.4279], ["O", 0.1754, 0.029, 0.2603], ["Be", 0.4561, 0.0938, 0.4738], ["Be", 0.9236, 0.8354, 0.8774], ["Be", 0.4813, 0.6096, 0.901], ["Be", 0.0841, 0.8802, 0.7279], ["Be", 0.9817, 0.3481, 0.1995], ["O", 0.9675, 0.8916, 0.6353], ["Al", 0.8095, 0.5426, 0.1769], ["O", 0.3477, 0.5666, 0.8805], ["Be", 0.5552, 0.7886, 0.1119], ["Be", 0.872, 0.7932, 0.6117], ["Be", 0.7933, 0.037, 0.8858], ["O", 0.87, 0.8261, 0.2841], ["Be", 0.6767, 0.0582, 0.5488], ["Be", 0.3933, 0.2418, 0.8445], ["Be", 0.5753, 0.3745, 0.9488], ["O", 0.4719, 0.85, 0.4652], ["Be", 0.5289, 0.2431, 0.1542], ["Be", 0.916, 0.4716, 0.3507], ["O", 0.8051, 0.0904, 0.5883], ["Be", 0.5645, 0.0447, 0.858], ["O", 0.6937, 0.7315, 0.4219], ["Be", 0.6898, 0.8392, 0.9403], ["Be", 0.2906, 0.32, 0.6685], ["Be", 0.1724, 0.7512, 0.1167], ["Be", 0.0781, 0.6509, 0.8021], ["O", 0.0454, 0.452, 0.2801], ["O", 0.444, 0.52, 0.191], ["Be", 0.484, 0.908, 0.5877], ["O", 0.8475, 0.1521, 0.8222], ["O", 0.2394, 0.9012, 0.4813], ["O", 0.4862, 0.6981, 0.0266], ["Be", 0.6597, 0.0246, 0.0795], ["O", 0.1976, 0.431, 0.6839], ["Be", 0.6842, 0.6829, 0.7824], ["O", 0.0219, 0.4096, 0.0775], ["Be", 0.7874, 0.9256, 0.2368], ["Be", 0.1946, 0.1517, 0.9526], ["O", 0.6699, 0.0893, 0.9375], ["O", 0.0085, 0.1567, 0.6619], ["O", 0.1575, 0.2392, 0.353], ["O", 0.5354, 0.678, 0.7808], ["O", 0.4006, 0.813, 0.6798], ["Be", 0.6983, 0.6028, 0.3944], ["O", 0.0985, 0.1362, 0.8552], ["Be", 0.1448, 0.3786, 0.3472], ["O", 0.1599, 0.6169, 0.0946], ["Be", 0.6722, 0.8825, 0.7121], ["Be", 0.3446, 0.8238, 0.436], ["O", 0.1626, 0.0376, 0.0261], ["O", 0.804, 0.0164, 0.1293], ["O", 0.7583, 0.7743, 0.6962], ["Be", 0.3732, 0.749, 0.2385], ["O", 0.2754, 0.4158, 0.0731], ["Al", 0.627, 0.1015, 0.3096], ["O", 0.5969, 0.4199, 0.6262], ["O", 0.592, 0.5165, 0.4085], ["O", 0.9875, 0.2038, 0.2151], ["Be", 0.3238, 0.4934, 0.7643], ["O", 0.359, 0.2606, 0.1985], ["O", 0.6558, 0.5684, 0.1666], ["O", 0.3032, 0.7936, 0.1274], ["O", 0.9052, 0.7045, 0.5136], ["O", 0.3532, 0.8261, 0.8863], ["O", 0.1581, 0.7531, 0.7484], ["O", 0.5091, 0.7755, 0.24], ["O", 0.0848, 0.7852, 0.3487], ["Be", 0.7091, 0.5627, 0.9306], ["O", 0.4678, 0.1261, 0.8019], ["Be", 0.5359, 0.5737, 0.0855], ["O", 0.9439, 0.449, 0.4864], ["Be", 0.1465, 0.1174, 0.7182], ["O", 0.8416, 0.3944, 0.2393], ["Be", 0.3828, 0.1096, 0.7005], ["Al", 0.3259, 0.4211, 0.2171], ["Be", 0.3547, 0.2968, 0.05], ["O", 0.5904, 0.1229, 0.462], ["O", 0.4003, 0.3665, 0.7686], ["O", 0.8246, 0.5061, 0.9916], ["O", 0.8303, 0.2497, 0.026], ["Al", 0.5689, 0.4737, 0.2668], ["O", 0.3689, 0.3626, 0.5531], ["O", 0.7082, 0.7014, 0.921], ["O", 0.3814, 0.5637, 0.6382], ["O", 0.8273, 0.5874, 0.3331], ["O", 0.3094, 0.7214, 0.3581], ["Be", 0.847, 0.1852, 0.6801], ["O", 0.3024, 0.2274, 0.9482], ["Be", 0.1461, 0.9682, 0.1397], ["O", 0.3929, 0.0867, 0.3642], ["Al", 0.2731, 0.4911, 0.5303], ["O", 0.5781, 0.1116, 0.1624], ["Be", 0.4587, 0.4163, 0.6419], ["O", 0.5977, 0.3228, 0.2544], ["Al", 0.2811, 0.155, 0.2924], ["Al", 0.8483, 0.1611, 0.1608], ["Al", 0.5863, 0.8258, 0.3626], ["O", 0.9926, 0.5673, 0.7023], ["O", 0.4975, 0.3016, 0.0308], ["O", 0.9884, 0.3466, 0.8343], ["Al", 0.0, 0.5815, 0.5467], ["Be", 0.4743, 0.8193, 0.8084], ["O", 0.9346, 0.6285, 0.1237], ["Be", 0.4426, 0.6763, 0.6788], ["Be", 0.836, 0.7302, 0.389], ["Be", 0.1786, 0.694, 0.3966], ["O", 0.63, 0.8863, 0.058], ["Al", 0.9559, 0.0393, 0.5731], ["Be", 0.7453, 0.2158, 0.9172], ["O", 0.0362, 0.9061, 0.8607], ["Be", 0.6316, 0.4122, 0.4948], ["Be", 0.079, 0.4471, 0.7733], ["Be", 0.0869, 0.0081, 0.9199], ["O", 0.7531, 0.5482, 0.7767], ["O", 0.7408, 0.3476, 0.4461]]}, "run_times": ["r²SCAN and HSE06 on the channel's crystal in our DFT code (8 atoms): 279 s on 16 vCPUs (AMD EPYC).", "melt, quench and vibrations of the glass with PET-MAD, 6 runs (147 atoms): 2,526 to 6,368 s each on 4 vCPUs (AMD EPYC).", "r²SCAN relaxation of the glass in our DFT code, 6 runs (147 atoms): 114 to 233 s each on 16 vCPUs (AMD EPYC).", "levels of the glass in our DFT code, once with HSE06 and twice with dielectric-dependent PBE0, 6 runs (147 atoms): 139 to 283 s each on 16 vCPUs (AMD EPYC, Intel Xeon).", "melt and quench of the insulator on the channel with PET-MAD, 10 runs (289 atoms): 816 to 2,009 s each on 16 vCPUs (AMD EPYC, Intel Xeon).", "r²SCAN relaxation of the stack in our DFT code, 10 runs (289 atoms): 295 to 456 s each on 16 vCPUs (Intel Xeon)."]}